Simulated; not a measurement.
{"formula": "Sr2WO5", "space_group": "C2/c", "property": "large polarons", "method": {"name": "r²SCAN, by Fröhlich's model and Feynman's solution of it, from the band masses, the Born charges and the vibrations at Γ", "program": "dft", "known_error": "In our tests on six simple semiconductors and halides, the electrons' coupling lay within 20% of the value that follows from measurements in five (listed by Devreese, arXiv:cond-mat/0004497) and was half of it in CuCl (whose measured phonon we took from memory), and holes, edges of d or f bands and compounds of Pb, Bi or Po weren't tested."}, "notes": ["The values leave out spin–orbit coupling.", "The remaining notes are on the crystal's structure and ground state.", "The gap in r²SCAN is typically 20 to 30% too narrow, by our tests."], "caution": "Some of these results are doubtful; see the notes after them.", "values": {"electron_frohlich_coupling": null, "electron_polaron_binding_meV": null, "electron_polaron_mass_m_e": null, "hole_frohlich_coupling": null, "hole_polaron_binding_meV": null, "hole_polaron_mass_m_e": null, "mean_longitudinal_polar_phonon_meV": null}, "structure": {"cell": {"a": 11.365, "b": 5.675, "c": 7.717, "beta": 109.68}, "sites": [["Sr", "8f", 0.172, 0.474, 0.3356], ["W", "4a", 0, 0, 0], ["O", "4e", 0, 0.0697, 0.25], ["O", "8f", 0.1267, 0.2361, 0.5881], ["O", "8f", 0.129, 0.2256, 0.0394]], "relaxed_in": "r²SCAN", "starting_structure": "a calculated one from the Alexandria database"}, "ground_state": {"method": "r²SCAN", "program": "dft", "energy_above_hull_meV_per_atom": 64, "magnetic_order": "none"}, "notes_on_the_results": {"notes": ["A vibration at Γ is imaginary, at 182i cm⁻¹, so the crystal would distort. That vibration's kinetic energy is 52% W and 39% O. The model can't be solved with that vibration. ε∞, which doesn't depend on the vibrations, is 4.12.", "The remaining notes are on the crystal's structure and ground state.", "The crystal lies 64 meV per atom above another structure of this formula, one from our own calculations in space group C2/m.", "Another structure of this formula, one from the Materials Project in space group Pnma, lies 51 meV per atom below the crystal."]}, "run_times": {"this_property": ["r²SCAN DFPT Γ-point phonons, permittivity and Born charges with their ground state (16 atoms, 45 k-points, further k-points of its own for the field's response): 29 s on 16 vCPUs (AMD EPYC).", "r²SCAN single point with band energies, 2 runs (16 atoms, 45 k-points, bands at 105 k-points): 8 to 10 s each on 16 vCPUs (AMD EPYC).", "Together these used 13 vCPU-minutes."]}}